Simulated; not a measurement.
{"formula": "Cr2Rh3Pt3", "space_group": "Pmmm", "property": "plasma frequency and Fermi velocity", "method": {"name": "r²SCAN", "program": "The DFT code and BoltzTraP2 26.3.1", "known_error": "In our tests on 28 metals, its plasma frequencies missed the measured ones by 13% in the median and were mostly too high, most of all in the magnets Fe and FeSn, at 1.7 and 2.6 times the measured."}, "notes": ["BoltzTraP2 interpolated the bands from 15888 irreducible k-points. The sums over the Fermi surface are at 300 K, without spin–orbit coupling. The plasma frequency is Drude's, unscreened. All electrons are taken to have one mean free path λ, which isn't calculated. Correlations that make electrons heavier are left out.", "These are the figures of the magnetic order that is given, and can change much with that order.", "The remaining notes are on the crystal's structure and ground state.", "r²SCAN puts the magnetic metals Cr, Fe and Co too low in energy beside many of their compounds, so one that has been made can seem unstable, most of all where that element is among its competing phases.", "r²SCAN can give a metal moments that are too large, or that the real one lacks, and can choose the wrong order."], "values": {"plasma_frequency_eV": 5.23, "rms_fermi_velocity_1e5_m_per_s": 3.87, "resistivity_times_mean_free_path_1e-16_ohm_m2": 7.59, "lowest_plasma_frequency_eV": 4.65, "highest_plasma_frequency_eV": 5.54, "resistivity_times_mean_free_path_along_best_axis_1e-16_ohm_m2": 6.88, "resistivity_times_mean_free_path_along_worst_axis_1e-16_ohm_m2": 9.43}, "structure": {"cell": {"a": 3.841, "b": 3.852, "c": 7.68}, "sites": [["Cr", "2q", 0, 0, 0.246], ["Rh", "1b", 0.5, 0, 0], ["Rh", "1d", 0.5, 0, 0.5], ["Rh", "1e", 0, 0.5, 0], ["Pt", "1g", 0, 0.5, 0.5], ["Pt", "2t", 0.5, 0.5, 0.2472]], "relaxed_in": "r²SCAN", "starting_structure": "a calculated one from the Alexandria database"}, "ground_state": {"method": "r²SCAN", "program": "dft", "energy_above_hull_meV_per_atom": 10, "magnetic_order": "antiferromagnetic"}, "notes_on_the_results": {"notes": ["The plasma frequency is 5.54 eV along a, 5.46 along b and 4.65 along c, with a root mean square of 5.23. On their own k-mesh, these sums have 0.99 states per eV and atom at the Fermi level.", "The resistivity times λ is 6.88 × 10⁻¹⁶ Ω m² along a, 6.95 along b and 9.43 along c, with a harmonic mean of 7.59."]}, "run_times": {"this_property": ["r²SCAN single point with band energies, 104 runs (16 atoms, 400 k-points, spin-polarised): from 35 s (bands at 160 k-points) to 1.9 min (bands at 307 k-points) on 16 vCPUs (AMD EPYC), summing to 1.8 h.", "BoltzTraP2, band interpolation and Boltzmann transport, 5 runs (16 atoms): from 6 s (34 bands, 75 irreducible k-points) to 77 s (38 bands, 2,763 irreducible k-points) on 4 vCPUs (AMD EPYC), summing to 2.1 min.", "BoltzTraP2, band interpolation and Boltzmann transport, 2 runs (16 atoms, 38 bands): 4.1 min (7,663 irreducible k-points) and 19 min (15,888 irreducible k-points) on 32 vCPUs.", "Together these used 42 vCPU-hours."]}}